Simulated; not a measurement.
{"formula": "YNbPt6", "space_group": "P4/mmm", "property": "Bader charges", "method": {"name": "r²SCAN, with Bader's analysis of the density", "program": "our DFT code", "known_error": "In our tests on over 100 crystals, our DFT code's and VASP's mean charges of an element differed by 0.01 e in the median, and by about 0.3 e at most, in perchlorates, where our DFT code's match a calculation with all the electrons."}, "notes": ["Sites are numbered by element in the order of the structure's list, and are given only where an element's atoms differ by 0.05 e or more.", "A Bader charge is not an oxidation state: in a salt it's usually smaller, and in an alloy it also counts how the atoms share the space.", "Our own script averages the atoms' charges, and gives any maximum of the density on a bond between two like atoms of a non-metal or metalloid to those atoms.", "Electrons between the atoms, as in an electride, count as an atom's unless the density has a maximum there.", "The values leave out spin–orbit coupling."], "structure": {"cell": {"a": 4.03, "c": 8.093}, "sites": [["Y", "1a", 0, 0, 0], ["Nb", "1b", 0, 0, 0.5], ["Pt", "1c", 0.5, 0.5, 0], ["Pt", "1d", 0.5, 0.5, 0.5], ["Pt", "4i", 0, 0.5, 0.2648]], "relaxed_in": "r²SCAN", "starting_structure": "a calculated one from the Alexandria database"}, "values": {"mean_charges_e": {"Y": 1.81, "Nb": 1.75, "Pt": -0.59}, "charges_of_unlike_sites_e": {"Pt1": -0.69, "Pt2": -0.5, "Pt3": -0.59}, "mean_basin_volumes_Å3": {"Y": 12.2, "Nb": 11.6, "Pt": 17.9}}, "ground_state": {"method": "r²SCAN", "program": "our DFT code", "energy_above_hull_meV_per_atom": 0, "magnetic_order": "none"}, "run_times": {"this_property": ["Our DFT code, r²SCAN single point with Bader charges (8 atoms, 648 k-points): 21 s on 4 vCPUs (AMD EPYC)."]}}